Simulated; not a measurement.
{"material": "Sr₅Si₃ on diamond(001)", "family": "contacts to diamond", "design": {"semiconductor": "diamond", "face": "(001)", "contact": "Sr5Si3", "termination": null}, "name": "Sr₅Si₃ on diamond(001)", "semiconductor": "diamond", "semiconductor_face": "(001)", "contact": "Sr5Si3", "contact_structure": "relaxed from COD 8101453", "contact_space_group": "I4/mcm", "spin": "none, so any magnetic order is left out", "terminating_element": null, "segregated_element": null, "method": "Periodic cells of alternating semiconductor and contact, each with two interfaces and its own orientation of the contact, which takes the strain. The learned potential PET-MAD chose each cell's endings and arrangement. Our DFT code then relaxed all but the semiconductor's middle in r²SCAN (PAW, 480 eV). A barrier joins r²SCAN's Fermi level to the bulk's HSE06 band edges through the electrostatic potential in that middle, with spin–orbit coupling in the valence edge. It and the interface energy are means of the cell's two interfaces. The interface energy is against the bulk semiconductor and the strained contact, whose strain energy is the learned potential's, at the chemical potentials given, which are in the middle of any range that is left free, and against the pure element for any added atoms. That with no reservoir has each cell at the potentials that favour it least, of those that the two crystals allow. A relaxation has settled once its forces are under 0.12 eV/Å and the next step promises under 0.03 eV, or once they are under 0.35 eV/Å and two steps have gained under 0.03 eV.", "check_against_measurements": {"summary": "This method failed its comparison with measurements on such contacts. Against published hole barriers of 38 contacts on bare or terminated diamond, it was 0.62 eV off (root mean square), and 0.31 eV too high on average. The difference between two contacts or terminations was 0.66 eV off, which ties with the 0.67 eV of predicting none. Compounds and interface energies are unchecked. That comparison came before terminated faces were made to keep their order, and a rerun of most of those cases was no better. The calculated gap is 5.30 eV, against a measured 5.47 (as quoted by Baumann and Nemanich, Journal of Applied Physics 83, 2072, 1998). So these values are this method's, and aren't known to be a real contact's.", "properties": {}}, "notes": ["with one cell, the barrier is that of the arrangement found, and another search could give a different one", "every interface is clean and at 0 K; the search lets the outer 3 to 4 Å of each crystal mix, which for a reactive metal can take up most or all of the contact, as that may be only 11 Å thick", "the search is short and can miss the lowest arrangement, and the barriers have no image lowering or band bending", "the k-mesh is shifted to leave out the zone's centre, so states at a band's very edge aren't sampled; a negative barrier means that the Fermi level lies in the band, and its size is rough", "VASP supplied the band edges' small steps from the k-mesh to the true extrema, and the spin–orbit shift"], "electron_barrier_eV": 4.04, "hole_barrier_eV": 1.25, "hse06_band_gap_eV": 5.3, "interface_energy_J_per_m2": 3.83, "interface_energy_with_no_reservoir_J_per_m2": 4.08, "values_are": "means over the cells", "cells_without_a_result": 0, "barrier_standard_error_eV": 0.14, "barrier_standard_error_is": "from the 0.14 eV by which such a contact's cells usually scatter", "chemical_potentials_against_the_elements_eV": {"C": 0.0, "Sr": -0.39, "Si": -0.65}, "cells": [{"contact_face": "(001)", "contact_strains_percent": [-6.7, -6.7], "area_angstrom2": 57.1, "formula": "C174Si8Sr18", "electron_barrier_eV": 4.04, "hole_barrier_eV": 1.25, "interface_energy_J_per_m2": 3.83, "k_mesh": [4, 4, 1], "largest_force_eV_per_angstrom": 0.235, "relaxation_settled": true, "thickest_mixed_layer_angstrom": 0.0, "contact_atoms": 26, "contact_atoms_over_3.6_angstrom_from_the_semiconductors": 18, "structure_from_the_learned_potential": {"lattice_angstrom": [[7.553, 0.0, 0.0], [0.0, 7.553, 0.0], [1.207, -1.063, 32.785]], "species": ["Si", "Si", "Sr", "Sr", "Sr", "Sr", "C", "C", "C", "C", "C", "C", "C", "C", "C", "C", "C", "C", "C", "C", "C", "C", "C", "C", "C", "C", "C", "C", "C", "C", "C", "C", "C", "C", "C", "C", "C", "C", "C", "C", "C", "C", "C", "C", "C", "C", "C", "C", "C", "C", "C", "C", "C", "C", "C", "C", "C", "C", "C", "C", "C", "C", "C", "C", "C", "C", "C", "C", "C", "C", "C", "C", "C", "C", "C", "C", "C", "C", "C", "C", "C", "C", "C", "C", "C", "C", "C", "C", "C", "C", "C", "C", "C", "C", "C", "C", "C", "C", "C", "C", "C", "C", "C", "C", "C", "C", "C", "C", "C", "C", "C", "C", "C", "C", "C", "C", "C", "C", "C", "C", "C", "C", "C", "C", "C", "C", "C", "C", "C", "C", "C", "C", "C", "C", "C", "C", "C", "C", "C", "C", "C", "C", "C", "C", "C", "C", "C", "C", "C", "C", "C", "C", "C", "C", "C", "C", "C", "C", "C", "C", "C", "C", "C", "C", "C", "C", "C", "C", "C", "C", "C", "C", "C", "C", "C", "C", "C", "C", "C", "C", "Sr", "Sr", "Sr", "Sr", "Si", "Si", "Sr", "Sr", "Sr", "Sr", "Si", "Si", "Si", "Sr", "Sr", "Si", "Sr", "Sr", "Sr", "Sr"], "cartesian_positions_angstrom": [[0.303, 3.748, -11.139], [3.99, 7.414, -11.122], [1.678, 6.22, -9.256], [5.862, 4.476, -8.719], [1.749, 2.479, -8.57], [5.724, 0.514, -8.585], [0.46, 0.022, -7.065], [0.452, 5.012, -7.041], [7.091, 2.549, -7.036], [2.024, 4.958, -6.98], [2.027, 0.071, -6.964], [5.512, 2.61, -6.962], [5.078, 5.903, -6.317], [2.462, 6.281, -6.268], [0.121, 6.281, -6.25], [7.537, 1.27, -6.247], [7.553, 3.793, -6.218], [5.082, 1.472, -6.187], [2.436, 1.175, -6.157], [2.44, 3.874, -6.146], [5.082, 3.988, -6.143], [3.801, 6.236, -5.462], [6.316, 6.236, -5.43], [3.77, 1.288, -5.432], [3.759, 3.796, -5.384], [6.294, 1.199, -5.341], [1.229, 1.339, -5.31], [1.241, 3.693, -5.296], [6.316, 3.855, -5.281], [1.271, 6.294, -5.26], [3.81, 7.541, -4.519], [6.28, 7.525, -4.483], [3.76, 2.529, -4.471], [3.755, 5.037, -4.456], [6.311, 2.529, -4.437], [1.255, 5.03, -4.42], [1.25, 0.004, -4.423], [6.326, 5.05, -4.418], [1.246, 2.513, -4.404], [0.0, 0.0, -3.561], [0.0, 2.518, -3.561], [0.0, 5.036, -3.561], [2.518, 0.0, -3.561], [2.518, 2.518, -3.561], [2.518, 5.036, -3.561], [5.036, 0.0, -3.561], [5.036, 2.518, -3.561], [5.036, 5.036, -3.561], [0.0, 1.259, -2.67], [0.0, 3.777, -2.67], [0.0, 6.294, -2.67], [2.518, 1.259, -2.67], [2.518, 3.777, -2.67], [2.518, 6.294, -2.67], [5.036, 1.259, -2.67], [5.036, 3.777, -2.67], [5.036, 6.294, -2.67], [1.259, 6.294, -1.78], [1.259, 1.259, -1.78], [1.259, 3.777, -1.78], [3.777, 6.294, -1.78], [3.777, 1.259, -1.78], [3.777, 3.777, -1.78], [6.294, 6.294, -1.78], [6.294, 1.259, -1.78], [6.294, 3.777, -1.78], [1.259, 7.553, -0.89], [1.259, 2.518, -0.89], [1.259, 5.036, -0.89], [3.777, 7.553, -0.89], [3.777, 2.518, -0.89], [3.777, 5.036, -0.89], [6.294, 7.553, -0.89], [6.294, 2.518, -0.89], [6.294, 5.036, -0.89], [2.518, 5.036, 0.0], [2.518, 0.0, 0.0], [2.518, 2.518, 0.0], [5.036, 5.036, 0.0], [5.036, 0.0, 0.0], [5.036, 2.518, 0.0], [7.553, 5.036, 0.0], [7.553, 0.0, 0.0], [7.553, 2.518, 0.0], [2.518, 6.294, 0.89], [2.518, 1.259, 0.89], [2.518, 3.777, 0.89], [5.036, 6.294, 0.89], [5.036, 1.259, 0.89], [5.036, 3.777, 0.89], [7.553, 6.294, 0.89], [7.553, 1.259, 0.89], [7.553, 3.777, 0.89], [3.777, 3.777, 1.78], [3.777, 6.294, 1.78], [3.777, 1.259, 1.78], [6.294, 3.777, 1.78], [6.294, 6.294, 1.78], [6.294, 1.259, 1.78], [1.259, 3.777, 1.78], [1.259, 6.294, 1.78], [1.259, 1.259, 1.78], [3.777, 5.036, 2.67], [3.777, 7.553, 2.67], [3.777, 2.518, 2.67], [6.294, 5.036, 2.67], [6.294, 7.553, 2.67], [6.294, 2.518, 2.67], [1.259, 5.036, 2.67], [1.259, 7.553, 2.67], [1.259, 2.518, 2.67], [5.036, 2.518, 3.561], [5.036, 5.036, 3.561], [5.036, 0.0, 3.561], [7.553, 2.518, 3.561], [7.553, 5.036, 3.561], [7.553, 0.0, 3.561], [2.518, 2.518, 3.561], [2.518, 5.036, 3.561], [2.518, 0.0, 3.561], [-0.002, 1.256, 4.44], [2.52, 3.779, 4.446], [2.522, 1.259, 4.442], [7.55, 3.784, 4.446], [5.029, 1.263, 4.447], [-0.004, 6.289, 4.452], [2.521, 6.289, 4.45], [5.029, 6.289, 4.454], [5.028, 3.779, 4.449], [1.264, 1.259, 5.312], [1.258, 3.782, 5.321], [1.269, 6.289, 5.331], [6.286, 1.264, 5.325], [3.776, 1.258, 5.351], [6.283, 3.779, 5.341], [6.275, 6.296, 5.345], [3.781, 3.778, 5.351], [3.778, 6.292, 5.362], [1.248, 2.526, 6.185], [1.267, 7.555, 6.195], [6.293, 0.008, 6.214], [6.289, 2.514, 6.216], [1.263, 5.025, 6.226], [3.778, 2.532, 6.235], [6.278, 5.037, 6.248], [3.779, -0.001, 6.256], [3.774, 5.018, 6.27], [0.015, 0.008, 7.058], [0.003, 2.517, 7.068], [2.474, 2.535, 7.073], [0.005, 5.044, 7.088], [2.497, 0.003, 7.109], [5.058, 2.531, 7.125], [5.059, 0.015, 7.146], [2.522, 4.991, 7.158], [5.004, 5.023, 7.201], [7.538, 3.776, 7.924], [2.493, 1.338, 7.942], [0.02, 1.19, 7.958], [0.032, 6.384, 7.964], [2.512, 6.22, 8.012], [5.053, 1.288, 8.044], [5.04, 6.322, 8.108], [2.487, 3.71, 8.108], [5.0, 3.723, 8.139], [6.366, 1.351, 8.809], [3.733, 1.493, 8.804], [6.381, 6.22, 8.821], [3.727, 6.511, 8.859], [1.258, 1.274, 8.891], [1.271, 6.312, 8.914], [1.131, 3.764, 8.923], [6.339, 3.766, 8.934], [3.73, 3.352, 8.999], [3.292, 0.088, 9.614], [6.787, 5.114, 9.618], [6.777, 2.442, 9.65], [0.79, 2.489, 9.716], [0.789, 5.069, 9.724], [1.722, 0.029, 9.721], [7.031, 0.057, 11.218], [3.124, 5.443, 11.247], [2.955, 1.85, 11.416], [7.08, 3.866, 11.913], [5.257, 6.347, 13.582], [1.454, 2.653, 14.004], [3.927, 4.013, 15.265], [2.892, 0.148, 15.254], [6.556, 1.203, 15.296], [0.046, 5.104, 15.405], [0.638, 7.227, 17.737], [2.289, 5.605, 17.711], [6.053, 3.438, 17.726], [5.234, 6.402, 17.896], [1.472, 2.62, 17.581], [4.441, 1.777, 17.718], [6.642, 1.283, 20.218], [0.111, 5.039, 20.157], [2.805, 0.246, 20.148], [3.855, 3.945, 20.05]]}, "structure_relaxed_in_r2scan": {"lattice_angstrom": [[7.553, 0.0, 0.0], [0.0, 7.553, 0.0], [1.132, -1.151, 32.833]], "species": ["Si", "Si", "Sr", "Sr", "Sr", "Sr", "C", "C", "C", "C", "C", "C", "C", "C", "C", "C", "C", "C", "C", "C", "C", "C", "C", "C", "C", "C", "C", "C", "C", "C", "C", "C", "C", "C", "C", "C", "C", "C", "C", "C", "C", "C", "C", "C", "C", "C", "C", "C", "C", "C", "C", "C", "C", "C", "C", "C", "C", "C", "C", "C", "C", "C", "C", "C", "C", "C", "C", "C", "C", "C", "C", "C", "C", "C", "C", "C", "C", "C", "C", "C", "C", "C", "C", "C", "C", "C", "C", "C", "C", "C", "C", "C", "C", "C", "C", "C", "C", "C", "C", "C", "C", "C", "C", "C", "C", "C", "C", "C", "C", "C", "C", "C", "C", "C", "C", "C", "C", "C", "C", "C", "C", "C", "C", "C", "C", "C", "C", "C", "C", "C", "C", "C", "C", "C", "C", "C", "C", "C", "C", "C", "C", "C", "C", "C", "C", "C", "C", "C", "C", "C", "C", "C", "C", "C", "C", "C", "C", "C", "C", "C", "C", "C", "C", "C", "C", "C", "C", "C", "C", "C", "C", "C", "C", "C", "C", "C", "C", "C", "C", "C", "Sr", "Sr", "Sr", "Sr", "Si", "Si", "Sr", "Sr", "Sr", "Sr", "Si", "Si", "Si", "Sr", "Sr", "Si", "Sr", "Sr", "Sr", "Sr"], "cartesian_positions_angstrom": [[0.316, 3.836, -11.154], [4.012, 7.489, -11.154], [1.749, 6.216, -9.216], [5.875, 4.526, -8.689], [1.647, 2.472, -8.586], [5.755, 0.451, -8.54], [0.466, 0.021, -7.104], [0.444, 5.016, -7.094], [7.058, 2.548, -7.052], [2.058, 4.958, -6.994], [2.058, 0.063, -6.97], [5.508, 2.601, -6.856], [5.075, 6.026, -6.339], [2.488, 6.286, -6.286], [0.116, 6.284, -6.274], [7.537, 1.258, -6.26], [7.549, 3.797, -6.237], [5.066, 1.46, -6.163], [2.444, 1.172, -6.165], [2.451, 3.876, -6.154], [5.064, 3.914, -6.164], [3.803, 6.255, -5.455], [6.317, 6.25, -5.436], [3.764, 1.283, -5.407], [3.762, 3.796, -5.378], [6.309, 1.179, -5.34], [1.225, 1.333, -5.314], [1.237, 3.702, -5.31], [6.319, 3.847, -5.29], [1.267, 6.293, -5.283], [3.801, 7.546, -4.502], [6.288, 7.517, -4.475], [3.759, 2.532, -4.466], [3.764, 5.043, -4.459], [6.308, 2.522, -4.439], [1.256, 5.031, -4.428], [1.256, 0.002, -4.429], [6.316, 5.056, -4.432], [1.247, 2.517, -4.413], [0.0, 0.0, -3.561], [0.0, 2.518, -3.561], [0.0, 5.036, -3.561], [2.518, 0.0, -3.561], [2.518, 2.518, -3.561], [2.518, 5.036, -3.561], [5.036, 0.0, -3.561], [5.036, 2.518, -3.561], [5.036, 5.036, -3.561], [0.0, 1.259, -2.67], [0.0, 3.777, -2.67], [0.0, 6.294, -2.67], [2.518, 1.259, -2.67], [2.518, 3.777, -2.67], [2.518, 6.294, -2.67], [5.036, 1.259, -2.67], [5.036, 3.777, -2.67], [5.036, 6.294, -2.67], [1.259, 6.294, -1.78], [1.259, 1.259, -1.78], [1.259, 3.777, -1.78], [3.777, 6.294, -1.78], [3.777, 1.259, -1.78], [3.777, 3.777, -1.78], [6.294, 6.294, -1.78], [6.294, 1.259, -1.78], [6.294, 3.777, -1.78], [1.259, 7.553, -0.89], [1.259, 2.518, -0.89], [1.259, 5.036, -0.89], [3.777, 7.553, -0.89], [3.777, 2.518, -0.89], [3.777, 5.036, -0.89], [6.294, 7.553, -0.89], [6.294, 2.518, -0.89], [6.294, 5.036, -0.89], [2.518, 5.036, 0.0], [2.518, 0.0, 0.0], [2.518, 2.518, 0.0], [5.036, 5.036, 0.0], [5.036, 0.0, 0.0], [5.036, 2.518, 0.0], [7.553, 5.036, 0.0], [7.553, 0.0, 0.0], [7.553, 2.518, 0.0], [2.518, 6.294, 0.89], [2.518, 1.259, 0.89], [2.518, 3.777, 0.89], [5.036, 6.294, 0.89], [5.036, 1.259, 0.89], [5.036, 3.777, 0.89], [7.553, 6.294, 0.89], [7.553, 1.259, 0.89], [7.553, 3.777, 0.89], [3.777, 3.777, 1.78], [3.777, 6.294, 1.78], [3.777, 1.259, 1.78], [6.294, 3.777, 1.78], [6.294, 6.294, 1.78], [6.294, 1.259, 1.78], [1.259, 3.777, 1.78], [1.259, 6.294, 1.78], [1.259, 1.259, 1.78], [3.777, 5.036, 2.67], [3.777, 7.553, 2.67], [3.777, 2.518, 2.67], [6.294, 5.036, 2.67], [6.294, 7.553, 2.67], [6.294, 2.518, 2.67], [1.259, 5.036, 2.67], [1.259, 7.553, 2.67], [1.259, 2.518, 2.67], [5.036, 2.518, 3.561], [5.036, 5.036, 3.561], [5.036, 0.0, 3.561], [7.553, 2.518, 3.561], [7.553, 5.036, 3.561], [7.553, 0.0, 3.561], [2.518, 2.518, 3.561], [2.518, 5.036, 3.561], [2.518, 0.0, 3.561], [0.002, 1.259, 4.442], [2.523, 3.779, 4.451], [2.524, 1.261, 4.447], [7.552, 3.782, 4.448], [5.036, 1.26, 4.449], [-0.001, 6.288, 4.456], [2.523, 6.29, 4.454], [5.034, 6.291, 4.458], [5.038, 3.78, 4.453], [1.265, 1.26, 5.321], [1.257, 3.779, 5.328], [1.271, 6.283, 5.339], [6.292, 1.262, 5.328], [3.782, 1.263, 5.349], [6.292, 3.78, 5.346], [6.282, 6.29, 5.35], [3.786, 3.784, 5.349], [3.78, 6.288, 5.361], [1.257, 2.524, 6.2], [1.27, 7.551, 6.199], [6.294, 0.007, 6.216], [6.294, 2.515, 6.224], [1.269, 5.018, 6.238], [3.78, 2.537, 6.238], [6.281, 5.035, 6.26], [3.787, 0.002, 6.25], [3.782, 5.018, 6.274], [0.017, 0.006, 7.064], [0.006, 2.516, 7.084], [2.49, 2.538, 7.092], [0.006, 5.041, 7.102], [2.506, 0.001, 7.103], [5.055, 2.532, 7.131], [5.061, 0.018, 7.143], [2.529, 4.986, 7.168], [5.01, 5.018, 7.203], [7.554, 3.776, 7.949], [2.489, 1.326, 7.948], [0.028, 1.191, 7.968], [0.046, 6.381, 7.973], [2.506, 6.215, 8.017], [5.058, 1.286, 8.044], [5.052, 6.324, 8.085], [2.488, 3.712, 8.121], [5.018, 3.723, 8.147], [6.367, 1.362, 8.821], [3.75, 1.439, 8.824], [6.379, 6.221, 8.826], [3.75, 6.51, 8.844], [1.263, 1.277, 8.901], [1.278, 6.306, 8.928], [1.141, 3.763, 8.954], [6.336, 3.766, 8.959], [3.74, 3.423, 9.023], [3.3, 0.1, 9.511], [6.77, 5.113, 9.617], [6.766, 2.444, 9.665], [0.811, 2.49, 9.768], [0.8, 5.072, 9.761], [1.756, 0.036, 9.724], [7.12, 0.057, 11.254], [3.079, 5.37, 11.211], [2.93, 1.878, 11.409], [7.071, 3.857, 11.862], [5.219, 6.322, 13.54], [1.401, 2.636, 14.037], [3.874, 4.011, 15.306], [2.833, 0.119, 15.258], [6.499, 1.191, 15.296], [0.007, 5.114, 15.395], [0.592, 7.215, 17.764], [2.234, 5.581, 17.731], [6.002, 3.431, 17.744], [5.182, 6.401, 17.978], [1.412, 2.602, 17.576], [4.386, 1.777, 17.724], [6.584, 1.293, 20.259], [0.073, 5.02, 20.163], [2.736, 0.231, 20.186], [3.82, 3.903, 20.101]]}}], "notes_on_the_results": {"notes": ["the search could add or remove atoms at the chemical potentials given, as if from a reservoir, and the interface energy includes what that gained; had the two crystals been their only source, with pure elements left over, the same cells would give 4.08 J/m², or less if those elements reacted in turn"]}, "run_times": ["structure search with the learned potential PET-MAD (200 atoms): 1,018 s on 16 vCPUs (Intel Xeon).", "r²SCAN relaxation in our DFT code (200 atoms): 237 s on 16 vCPUs (AMD EPYC).", "r²SCAN single point in our DFT code (200 atoms): 360 s on 16 vCPUs (AMD EPYC)."]}